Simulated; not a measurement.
{"formula": "Sr2Pt3In5", "space_group": "Cmc2_1", "property": "plasma frequency and Fermi velocity", "method": {"name": "r²SCAN", "program": "The DFT code and BoltzTraP2 26.3.1", "known_error": "In our tests on 28 metals, its plasma frequencies missed the measured ones by 13% in the median and were mostly too high, most of all in the magnets Fe and FeSn, at 1.7 and 2.6 times the measured."}, "notes": ["BoltzTraP2 interpolated the bands from 1480 irreducible k-points. The sums over the Fermi surface are at 300 K, without spin–orbit coupling. The plasma frequency is Drude's, unscreened. All electrons are taken to have one mean free path λ, which isn't calculated. Correlations that make electrons heavier are left out."], "values": {"plasma_frequency_eV": 3.4, "rms_fermi_velocity_1e5_m_per_s": 4.49, "resistivity_times_mean_free_path_1e-16_ohm_m2": 20.5, "lowest_plasma_frequency_eV": 2.26, "highest_plasma_frequency_eV": 4.31, "resistivity_times_mean_free_path_along_best_axis_1e-16_ohm_m2": 13.1, "resistivity_times_mean_free_path_along_worst_axis_1e-16_ohm_m2": 44.6}, "structure": {"cell": {"a": 4.615, "b": 26.828, "c": 7.455}, "sites": [["Sr", "4a", 0, 0.0229, 0], ["Sr", "4a", 0, 0.3247, 0.067], ["Pt", "4a", 0, 0.1093, 0.7513], ["Pt", "4a", 0, 0.2719, 0.5783], ["Pt", "4a", 0, 0.4505, 0.7899], ["In", "4a", 0, 0.0996, 0.3721], ["In", "4a", 0, 0.2065, 0.8747], ["In", "4a", 0, 0.21, 0.2752], ["In", "4a", 0, 0.3743, 0.5211], ["In", "4a", 0, 0.4478, 0.1716]], "relaxed_in": "r²SCAN", "starting_structure": "a calculated one from the Alexandria database"}, "ground_state": {"method": "r²SCAN", "program": "dft", "energy_above_hull_meV_per_atom": 35, "magnetic_order": "none"}, "notes_on_the_results": {"notes": ["The plasma frequency is 4.31 eV along a, 3.32 along c and 2.26 along b, with a root mean square of 3.40. On their own k-mesh, these sums have 0.51 states per eV and atom at the Fermi level.", "The resistivity times λ is 13.1 × 10⁻¹⁶ Ω m² along a, 21.0 along c and 44.6 along b, with a harmonic mean of 20.5."]}, "run_times": {"this_property": ["r²SCAN single point with band energies, 10 runs (20 atoms, 120 k-points): from 19 s (bands at 43 k-points) to 2.4 min (bands at 740 k-points) on 16 vCPUs (AMD EPYC), summing to 15 min.", "BoltzTraP2, band interpolation and Boltzmann transport, 5 runs (20 atoms): from 3 s (13 bands, 43 irreducible k-points) to 18 s (14 bands, 1,480 irreducible k-points) on 4 vCPUs, summing to 35 s.", "Together these used 4.1 vCPU-hours."]}}